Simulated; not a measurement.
{"formula": "LaZn3Ge", "space_group": "Cmcm", "property": "phonon-limited electrical resistivity", "method": {"name": "Harmonic phonons and their coupling to the electrons by linear response in r²SCAN, without spin–orbit coupling, and then the Boltzmann equation, whose result our own script scales to the converged plasma energy", "program": "dft", "known_error": "In our tests it gave 0.35 to 1.6 times the measured resistivities of 37 compounds, and typically 0.85 times."}, "notes": ["The mesh of phonons stands for a supercell 12 Å wide. The electrons' smearing of 0.4 eV, with which the phonons were calculated, can hide a weak charge-density wave. For the sums over the Fermi surface, the phonons and their coupling were interpolated onto a much denser mesh.", "The resistivity that is given without an axis is the inverse of the conductivity's mean over directions, the mean free path is a mean too, and the plasma energy a root mean square.", "In our tests on 20 superconductors, λ in r²SCAN was typically 1.5 times the value inferred from experiment."], "caution": "Some of these results are doubtful; see the notes after them.", "values": {"resistivity_300K_microohm_cm": 21, "resistivity_by_axis_300K_microohm_cm": {"a": 19, "b": 20, "c": 24}, "resistivity_rise_300K_percent_per_K": 0.35, "resistivity_77K_microohm_cm": 4.0, "resistivity_of_8nm_wire_along_best_of_three_axes_300K_microohm_cm": 36, "current_weighted_mean_free_path_300K_nm": 8.8, "drude_lifetime_300K_fs": 11, "electronic_thermal_conductivity_by_wiedemann_franz_300K_W_per_m_K": 35, "plasma_energy_eV": 4.6, "plasma_energy_by_axis_eV": {"a": 4.8, "b": 4.8, "c": 4.2}, "root_mean_square_fermi_speed_1e6_m_per_s": 0.73, "states_of_both_spins_at_fermi_level_per_eV_per_atom": 0.29, "electron_phonon_coupling_lambda": 0.38, "transport_electron_phonon_coupling": 0.38, "phonon_energy_below_which_half_of_the_transport_coupling_lies_meV": 12, "phonon_energy_below_which_half_of_the_resistivity_at_77K_lies_meV": 10}, "structure": {"cell": {"a": 6.079, "b": 10.53, "c": 6.001}, "sites": [["La", "4c", 0, 0.2486, 0.25], ["Zn", "4c", 0, 0.8736, 0.25], ["Zn", "8e", 0.2497, 0, 0], ["Ge", "4c", 0, 0.6373, 0.25]], "relaxed_in": "r²SCAN", "starting_structure": "a calculated one from the Alexandria database"}, "ground_state": {"method": "r²SCAN", "program": "dft", "energy_above_hull_meV_per_atom": 0, "magnetic_order": "none"}, "notes_on_the_results": {"notes": ["In μΩ cm, the resistivity is 1207 times the transport coupling, λ_tr, over the square of the plasma energy in eV, times 0.97 for how fully 300 K excites the phonons, and times 1.00 for the rest: the current favours the states that scatter least, and the bands change within kT of the Fermi level. The rise with temperature and the value at 77 K are by Ziman's formula, which at 77 K lay 10 to 80% above the full Boltzmann equation in our tests.", "The wire is a square one along b, the best of three directions at right angles, whose walls scatter every electron diffusely. Wires in other directions may differ: in our two tests on cubic metals, they gave up to 7% more in NiAl, and about twice as much in ReO₃.", "The mean free path isn't scaled to the converged plasma energy, and its convergence with the mesh for the Fermi surface wasn't checked. With an eighth of the points on the mesh for the Fermi surface, the resistivity comes out 1% lower, and changes by up to 2% along single directions, and the wire's differs by 1%. The full mesh's density of states is within 3% of the converged one. The phonons' own mesh wasn't refined. At q = (0, 0, 0.5), q = (0, 1, 0.5) and q = (0.5, 0.5, 0) in the reciprocal axes of the cell that is given, where a distortion would double the primitive cell, the phonons are merely interpolated, so an instability there could be missed."]}, "run_times": {"this_property": ["r²SCAN single point, 2 runs (10 atoms): 14 s (72 k-points) and 29 s (448 k-points) on 4 vCPUs (Intel Xeon).", "r²SCAN relaxation (10 atoms, 200 k-points, 4 steps): 11 s on 16 vCPUs (Intel Xeon).", "r²SCAN DFPT electron–phonon coupling with its ground state, Boltzmann resistivity and Eliashberg equations (10 atoms, 216 k-points, 8-point q-mesh, 4,096-point fine k- and q-mesh): 57 min on 60 vCPUs (Intel Xeon).", "Together these used 57 vCPU-hours."]}}